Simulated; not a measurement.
{"formula": "BaSr4Au2O8", "space_group": "I4/mmm", "property": "point defect", "of": {"defect": "V on Sr's site"}, "method": {"name": "r²SCAN supercell at one k-point, searched from several starting structures in PBEsol, relaxed in VASP, given its energies by single points in our DFT code, corrected for its size, and set against HSE06's band edges", "program": "VASP 6.6.1 for the supercells' structures, with our DFT code for their energies, our DFT code for the band edges and the permittivity, and pydefect 0.10.1 for the correction", "known_error": "Twenty-nine levels of Ti to Cu, nearly all in tetrahedral semiconductors, were 0.2 eV from measured ones on average, but both in gaps of over 3.5 eV were 0.8 too high; formation energies were 0.5 eV off for Schottky and Frenkel pairs, nearly all in halides, and a like calculation of neutral oxygen vacancies was 0.8 eV off. All those tests but the oxygen vacancies' had VASP's energies for the supercells, and not our DFT code's. The cells weren't relaxed again in our DFT code, which would usually change the energies only slightly. A capture's relaxation and emission peak are more sensitive to that."}, "notes": ["Charges from +3 to −3 were calculated, in a supercell of 60 atoms whose images lie 10.7 Å apart. There, at one mean-value k-point, away from Γ, VASP relaxed 43 defect structures with PBEsol, and then, with r²SCAN, the best at each charge that the defect held. A relaxation stops, often at its first step in the second functional, once it is predicted to gain under 4 meV more in the first or 8 meV in the second, and that gain is counted. One that runs out of steps may have up to 50 meV left. The size correction (after Kumagai and Oba) uses a static permittivity of 12.4 to 13.4 by axis.", "O₂ is taken as no richer than at 1000 K and 1 bar, and all else is at 0 K.", "The remaining notes are on the crystal's structure and ground state.", "In our tests on compounds of Rh, Ir, Pd, Pt or Au with oxygen or a halogen, the gap in r²SCAN was typically 30 to 50% narrower than HSE06's, which may itself be too wide."], "caution": "Some of these results are doubtful; see the notes after them.", "values": {"host_band_gap_eV": 3.02, "stable_charges": null, "transition_levels": [{"charges": "+3/+1", "above_valence_band_eV": 0.59, "below_conduction_band_eV": 2.43}, {"charges": "+1/0", "above_valence_band_eV": 1.86, "below_conduction_band_eV": 1.15}, {"charges": "0/-1", "above_valence_band_eV": null, "below_conduction_band_eV": null}, {"charges": "-1/-3", "above_valence_band_eV": null, "below_conduction_band_eV": null}], "formation_energy_with_fermi_level_at_valence_band_top_eV": {"+3": 2.42, "+2": 3.16, "+1": 3.59, "0": 5.46, "-1": null, "-2": 11.09, "-3": null}, "formation_energy_with_fermi_level_in_mid_gap_eV": 5.1, "growth_for_these_energies": {"favours_the_defect": "most", "chemical_potentials_from_elements_at_0_K_eV": {"V": -9.06, "Sr": -4.85}, "in_equilibrium_with": ["elemental Au", "O₂ gas at 1000 K and 1 bar", "solid SrO from the Materials Project", "solid Ba₃V₂O₈ from the Materials Project"]}, "unpaired_electrons": {"+3": 0, "+1": 0, "0": 1, "-1": 0, "-3": 0}, "capture_of_a_carrier": {"charge_before": 0, "captures": "hole", "zero_phonon_line_eV": 1.86, "relaxation_energy_eV": 0.69, "mean_phonon_energy_meV": 59, "huang_rhys_factor": 11.7, "classical_barrier_to_nonradiative_capture_eV": 0.5, "emission_peak_if_radiative_eV": 1.18, "emission_width_at_300_K_eV": 0.52}}, "structure": {"cell": {"a": 8.434, "c": 6.584}, "sites": [["Ba", "2a", 0, 0, 0], ["Sr", "8h", 0.2784, 0.2784, 0], ["Au", "4d", 0, 0.5, 0.25], ["O", "16n", 0, 0.2603, 0.2432]], "relaxed_in": "r²SCAN", "starting_structure": "a calculated one, made by putting other elements into a structure from the Materials Project or the Crystallography Open Database and relaxing it with the learned potential PET-OMat"}, "ground_state": {"method": "r²SCAN", "program": "our DFT code", "energy_above_hull_meV_per_atom": 0, "magnetic_order": "none"}, "notes_on_the_results": {"notes": ["Aligned by the mean electrostatic potential, HSE06's valence-band top lies 0.87 eV below r²SCAN's, and its conduction-band bottom 0.40 eV above r²SCAN's, whose gap is 1.74 eV with the supercell's settings. These values leave out spin–orbit coupling, which narrows the ground state's gap by 0.04 eV. Unless it is said below, a deep level stays put while those edges move, so its depth changes by that edge's shift.", "The formation energies and levels are from single points in our DFT code with r²SCAN, at the same k-point, on the structures that VASP relaxed: the perfect cell's and the defect's at charges of +3, +2, +1, 0, −1, −2 and −3. The elements' energies are our DFT code's too, as the chemical potentials are. The structures, the spins, the orbitals that decide which states count and the relaxation that follows a capture are VASP's. So are r²SCAN's own gap and band edges above, and the energy by which the perfect crystal traps a carrier, which therefore compares only roughly with the energies here.", "The level (+3/+1) takes more than one electron at once (negative U), and there the charge +2 lies 0.15 eV higher.", "At a charge of +3, it has 5 O at 1.78 to 1.93 Å, where Sr had 8 O at 2.54 to 2.85 Å (of which 3 O are now 3.37 to 3.49 Å away), and lies 0.6 Å off the site, and one O atom has moved 1.3 Å towards the defect's site. At a charge of +1, it has 5 O at 1.68 to 2.07 Å, where Sr had 8 O at 2.54 to 2.85 Å (of which 3 O are now 3.54 to 3.75 Å away), and lies 0.8 Å off the site, and one O atom has moved 2.3 Å off its site. At a charge of 0, with one unpaired electron and 85% of the atoms' spin on one V, it has 5 O at 1.70 to 2.10 Å, where Sr had 8 O at 2.54 to 2.85 Å (of which 3 O are now 3.52 to 3.72 Å away), and lies 0.8 Å off the site, and one O atom has moved 2.4 Å off its site. At a charge of −3, it has 4 O at 1.65 to 1.81 Å, where Sr had 8 O at 2.54 to 2.85 Å (of which 4 O are now 3.43 to 4.18 Å away), and lies 1.2 Å off the site, and 2 O atoms have moved 2.3 to 2.4 Å off their sites.", "At a charge of −1 it or the atoms near it can rearrange, but the best such structure that was found misses being stable by 0.40 eV where it comes nearest: it has 4 O at 1.67 to 1.83 Å, where Sr had 8 O at 2.54 to 2.85 Å (of which 4 O are now 3.55 to 4.03 Å away), and lies 1.1 Å off the site, and one O atom has moved 2.4 Å off its site.", "At a charge of 0 the defect can capture a hole from the valence-band top, which frees 1.86 eV. The atoms then move, by 2.0 amu^½ Å in mass-weighted distance, and give 0.69 eV to phonons, so the emission peaks at 1.18 eV. Of that relaxation, 0.30 eV is the correction for the cell's size, mostly for the ions' polarisation beyond it. The motion and its forces are only those within the cell. By the forces that set off that motion, the phonons' mean energy is 59 meV, and so the Huang–Rhys factor is 12. That makes the band 0.47 eV wide at half its height in the cold, and 0.52 eV at 300 K. The two states' parabolas cross 0.50 eV up, which is the classical barrier to capture without light. Any error in HSE06's gap passes into these energies. Stiff modes rule the phonons' mean energy, so the Huang–Rhys factor is a lower bound. This isn't the light of a transition within V's own d or f shells, which wasn't calculated. The hole is taken from its band's edge, though by this method it first traps itself in this crystal, by perhaps 0.27 eV, which would lower the zero-phonon line by as much. In our tests in GaN, this method's emission peaks were 0.15 to 0.9 eV too low.", "At a charge of −3 at least one starting structure didn't settle, or rearranged the whole cell, and is left out. Where V has a partly filled d or f shell, its levels are less sure, since r²SCAN misplaces such a shell.", "The closed shell at a charge of −1 came out unstable beside a stable open one, from whose structure it wasn't started. So a lower form or spin of it may have been missed, and its energy and levels aren't settled.", "These numbers aren't settled, and are only for information. The charges that came out stable are +3, +1, 0 and −3. With the Fermi level at the valence-band top, the formation energy came out at 8.63 eV at a charge of −1.", "The level (+3/+1) lies inside r²SCAN's own valence band, and would leave the gap if it moved with that edge to HSE06's. Only the nearest neighbours are listed, so longer bonds may be left out. HSE06 often makes so wide a gap too narrow, by a few tenths of an eV or, in the widest, by over 2 eV, so levels may lie further from one edge or both than is given, and one just inside the true gap may be missed. The edges' error also passes into the formation energies of charged states, and of those with a shallow or localised carrier.", "At one or more charges, the potentials at the distant atoms, on which the correction for the supercell's size is aligned, disagree among themselves. So that correction is unusually uncertain there, and the values that it's likeliest to spoil aren't given."]}, "run_times": {"this_property": ["Our DFT code, r²SCAN single point (15 atoms, 45 k-points): 9 s on 4 vCPUs (Intel Xeon).", "Our DFT code, HSE06 single point with band energies (15 atoms, 45 k-points, bands at 1 k-point): 44 s on 16 vCPUs (AMD EPYC).", "Our DFT code, r²SCAN single point with band energies (15 atoms, 5×5×5 k-mesh, bands at 4 k-points): 12 s on 4 vCPUs (Intel Xeon).", "Our DFT code, r²SCAN DFPT Γ-point phonons, permittivity and Born charges with their ground state (15 atoms, 4×4×4 k-mesh, further k-points of its own for the field's response): 43 s on 16 vCPUs (AMD EPYC).", "pydefect, finite-size charge corrections, 47 runs: 2 to 3 s each on 4 vCPUs, summing to 1.9 min.", "Our DFT code, r²SCAN single point, 8 runs (60 atoms, 1 k-point): from 18 s (charged cell) to 55 s (spin-polarised, charged cell) on 4 vCPUs (Intel Xeon), summing to 4.3 min.", "Its runs, timed or not, include those on the perfect crystal, and any on an element, but not those behind its hull of competing phases."]}}